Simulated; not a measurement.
{"formula": "SrRh", "space_group": "Cmcm", "property": "Bader charges", "method": {"name": "r²SCAN, with Bader's analysis of the density", "program": "our DFT code", "known_error": "In our tests on over 100 crystals, our DFT code's and VASP's mean charges of an element differed by 0.01 e in the median, and by about 0.3 e at most, in perchlorates, where our DFT code's match a calculation with all the electrons."}, "notes": ["A Bader charge is not an oxidation state: in a salt it's usually smaller, and in an alloy it also counts how the atoms share the space.", "Our own script averages the atoms' charges, and gives any maximum of the density on a bond between two like atoms of a non-metal or metalloid to those atoms.", "Electrons between the atoms, as in an electride, count as an atom's unless the density has a maximum there."], "values": {"mean_charges_e": {"Sr": 1.28, "Rh": -1.28}, "mean_basin_volumes_Å3": {"Sr": 21.8, "Rh": 33.4}}, "structure": {"cell": {"a": 4.724, "b": 10.334, "c": 4.522}, "sites": [["Sr", "4c", 0, 0.1454, 0.25], ["Rh", "4c", 0, 0.4604, 0.25]], "relaxed_in": "r²SCAN", "starting_structure": "a calculated one from the Alexandria database"}, "ground_state": {"method": "r²SCAN", "program": "our DFT code", "energy_above_hull_meV_per_atom": 3, "magnetic_order": "none"}, "run_times": {"this_property": ["Our DFT code, r²SCAN single point with Bader charges (4 atoms, 2,000 k-points): 30 s on 4 vCPUs (Intel Xeon)."]}}